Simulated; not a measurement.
{"formula": "MgCd4Se5", "space_group": "I-4", "property": "band gap", "method": {"name": "HSE06, without phonons or spin–orbit coupling, but for the values that name the coupling", "program": "dft", "known_error": "In our tests on 150 semiconductors to which it gave 1 to 4 eV, HSE06 missed the measured gap by 0.3 eV on average, and was up to about 1 eV too narrow in ionic ones."}, "notes": ["The change that spin–orbit coupling makes to the gap is from HSE06 made self-consistent with it.", "In our tests on 16 gaps under 4 eV, HSE06 with the coupling was 0.2 eV narrower than measured on average, and it can be 1 eV narrower in an ionic crystal."], "structure": {"cell": {"a": 9.589, "c": 6.065}, "sites": [["Mg", "2a", 0, 0, 0], ["Cd", "8g", 0.1003, 0.2984, 0.5008], ["Se", "2c", 0, 0.5, 0.25], ["Se", "8g", 0.0973, 0.8044, 0.757]], "relaxed_in": "r²SCAN+rVV10", "starting_structure": "a calculated one, made by putting other elements into a structure from the Materials Project or the Crystallography Open Database and relaxing it with the learned potential PET-OMat"}, "values": {"band_gap_eV": 1.94, "gap_type": "direct", "valence_top_at": "Γ", "conduction_bottom_at": "Γ", "least_direct_gap_eV": 1.94, "band_gap_with_spin_orbit_eV": 1.8, "least_direct_gap_with_spin_orbit_eV": 1.8}, "ground_state": {"method": "r²SCAN+rVV10", "program": "dft", "energy_above_hull_meV_per_atom": 6, "band_gap_eV": 1.45, "magnetic_order": "none"}, "run_times": {"this_property": ["HSE06 single point, 2 runs (10 atoms): 23 s (45 k-points) and 39 s (81 k-points) on 16 vCPUs (Intel Xeon).", "r²SCAN+SOC single point with band energies (10 atoms, 24 k-points, with a search for the band edges over many further k-points): 17 s on 16 vCPUs (AMD EPYC).", "HSE06+SOC single point (10 atoms, 45 k-points): 2.4 min on 16 vCPUs (AMD EPYC).", "r²SCAN single point, 2 runs (10 atoms): 7 s (32 k-points) and 14 s (160 k-points) on 4 vCPUs (AMD EPYC).", "r²SCAN single point with band energies, 2 runs (10 atoms, 32 k-points): 7 s (bands at 3 k-points) and 23 s (bands at 45 k-points) on 4 vCPUs (AMD EPYC).", "Together these used 62 vCPU-minutes."]}}